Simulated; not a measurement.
{"formula": "Co5Ga3Ge2", "space_group": "Cmcm", "property": "Bader charges", "method": {"name": "r²SCAN, with Bader's analysis of the density", "program": "our DFT code", "known_error": "In our tests on over 100 crystals, our DFT code's and VASP's mean charges of an element differed by 0.01 e in the median, and by about 0.3 e at most, in perchlorates, where our DFT code's match a calculation with all the electrons."}, "notes": ["Sites are numbered by element in the order of the structure's list, and are given only where an element's atoms differ by 0.05 e or more.", "A Bader charge is not an oxidation state: in a salt it's usually smaller, and in an alloy it also counts how the atoms share the space.", "Our own script averages the atoms' charges, and gives any maximum of the density on a bond between two like atoms of a non-metal or metalloid to those atoms.", "Electrons between the atoms, as in an electride, count as an atom's unless the density has a maximum there.", "The remaining notes are on the crystal's structure and ground state.", "r²SCAN puts the magnetic metals Cr, Fe and Co too low in energy beside many of their compounds, so one that has been made can seem unstable, most of all where that element is among its competing phases.", "r²SCAN can give a metal moments that are too large, or that the real one lacks, and can choose the wrong order."], "values": {"mean_charges_e": {"Co": -0.18, "Ga": 0.31, "Ge": -0.02}, "charges_of_unlike_sites_e": {"Co1": 0.15, "Co2": -0.29, "Co3": -0.23}, "mean_basin_volumes_Å3": {"Co": 11.8, "Ga": 13.4, "Ge": 14.9}}, "structure": {"cell": {"a": 3.934, "b": 11.795, "c": 11.133}, "sites": [["Co", "4c", 0, 0.3379, 0.25], ["Co", "8f", 0, 0.1609, 0.1336], ["Co", "8f", 0, 0.4877, 0.6301], ["Ga", "4a", 0, 0, 0], ["Ga", "8f", 0, 0.33, 0.0152], ["Ge", "4c", 0, 0.6974, 0.25], ["Ge", "4c", 0, 0.9754, 0.25]], "relaxed_in": "r²SCAN", "starting_structure": "a guess, made by putting other elements into another crystal's structure, and relaxing or resizing it with learned potentials"}, "ground_state": {"method": "r²SCAN", "program": "our DFT code", "energy_above_hull_meV_per_atom": 56, "magnetic_order": "antiferromagnetic"}, "run_times": {"this_property": ["Our DFT code, r²SCAN single point with Bader charges (40 atoms, 162 k-points, spin-polarised): 2.5 min on 16 vCPUs (AMD EPYC)."]}}